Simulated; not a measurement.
{"formula": "Ti4AgAu", "space_group": "P4/mmm", "property": "orbital make-up of the electronic states", "method": {"name": "r²SCAN, with Löwdin's projections of the states", "program": "our DFT code", "known_error": "In our tests on 61 crystals, our DFT code and VASP agreed within 0.05 eV on a centre and 1 point on a share nine times in ten, but another choice of orbitals often changes a share by 10 to 60% of itself, and typically moves a centre by 0.1 eV, or by 0.3 for an early metal's d and 0.7 for a metal's p."}, "notes": ["Our DFT code projects the states on free atoms' orbitals, made orthogonal by Löwdin's method, and our own script averages over energy, so counts and shares are approximate.", "A shell's centre is the mean energy of the middle 80% of its filled states, over all its element's atoms, and its marks are the means around their 10% and 90% points. Its count includes its share of the bonds, so a formally empty shell has one too.", "Energies are from the Fermi level, and states are counted down to −12 eV, or −17 for Ti 3d. A shell may have gaps between its marks, so its centre is a mean and needn't be a level. Weight in a distant band can pull a mark far out, and the centre too.", "Densities of states are of both spins, and are converged to about 5%, except beside narrow peaks and in dips. Those at the Fermi level are averaged over about 0.1 eV, so beside a steep edge they take in its tail.", "The rest of the states lies in shells that aren't named, such as most elements' outer s, or in no orbital, as between the atoms. Most metals' empty p shells aren't projected on, so their neighbours' counts and shares take in part of that weight.", "These states are calculated without spin–orbit coupling, which would split Au 5d."], "values": {"filled_shells": {"Ti 3d": {"electrons_per_atom": 2.9, "centre_eV": -1.41, "lower_mark_eV": -3.9, "upper_mark_eV": -0.5}, "Ag 4d": {"electrons_per_atom": 9.7, "centre_eV": -5.42, "lower_mark_eV": -6.1, "upper_mark_eV": -4.3}, "Au 5d": {"electrons_per_atom": 9.6, "centre_eV": -5.4, "lower_mark_eV": -6.4, "upper_mark_eV": -3.7}}, "states_at_the_fermi_level_per_eV_per_atom": 0.43, "mean_states_per_eV_per_atom_in_ranges_from_the_fermi_level": {"−1.5 to 0 eV": 1.05, "−0.3 to 0 eV": 0.46, "0 to 0.3 eV": 0.58, "0 to 1.5 eV": 1.46}, "shares_at_the_fermi_level_percent": {"Ti 3d": 74, "Au 5d": 3, "Ag 4d": 1, "the rest": 22}, "states_at_the_fermi_level_per_eV_per_atom_of_its_element": {"Ti 3d": 0.48, "Ag 4d": 0.036, "Au 5d": 0.065}}, "structure": {"cell": {"a": 2.979, "c": 11.514}, "sites": [["Ti", "2g", 0, 0, 0.3332], ["Ti", "2h", 0.5, 0.5, 0.1726], ["Ag", "1a", 0, 0, 0], ["Au", "1d", 0.5, 0.5, 0.5]], "relaxed_in": "r²SCAN", "starting_structure": "a calculated one from the Open Quantum Materials Database"}, "ground_state": {"method": "r²SCAN", "program": "our DFT code", "energy_above_hull_meV_per_atom": 72, "magnetic_order": "none"}, "notes_on_the_results": {"notes": ["Within 1.5 eV of the Fermi level the density of states, per eV and atom and averaged over about 0.1 eV, is highest (2.35) at +1.05 eV. It stays above half of that from +0.28 to +1.43 eV. Within 1.5 eV of the Fermi level it is lowest (0.43) at the Fermi level."]}, "run_times": {"this_property": ["Our DFT code, r²SCAN single point with density of states (6 atoms, 432 k-points, 2,904-point k-mesh for the density of states): 38 s on 4 vCPUs (AMD EPYC)."]}}